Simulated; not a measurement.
{"material": "amorphous Si₀.₆Al₀.₄O₀.₇₂N₀.₇₂ on GaN", "family": "amorphous insulators on GaN and silicon carbide", "design": {"channel": "GaN", "host": "Si", "guest": "Al", "share": 0.4, "nitrogen": 0.5}, "what": "one periodic stack of amorphous Si₀.₆Al₀.₄O₀.₇₂N₀.₇₂ and GaN(0001), with two interfaces", "formula": "Al22Ga120H18N164O44Si34", "method": "Quenched from the melt with the learned potential PET-MAD, and partly relaxed in r²SCAN with the channel's inner planes held. The barriers use this stack's line-up, HSE06 edges for the channel, and dielectric-dependent PBE0 edges for the vibrating glass. The channel is two mirrored halves, whose backs are capped with hydrogen and face each other across a gap.", "check_against_measurements": {"summary": "Barriers for holes were compared with 18 photoemission values from three groups, mostly of simple oxides on GaN. A change of insulator within one group's values was 0.63 eV off, against 1.03 eV for predicting no change, but among the metal oxides alone it was hardly better than predicting no change. Barriers for electrons failed the same check (1.6 eV off, no better than no change), and oxynitrides, the interface's own dipole and the other properties are unchecked.", "properties": {"barrier for holes": {"bar": "missed, with an error in a change of 0.63 eV, where 0.5 was allowed and predicting no change gives 1.03", "least_change_taken_as_resolved": "0.65 eV"}}, "failed": {"barrier for electrons": "an error in a change of 1.63 eV, against a bar of 0.50 and 1.60 for predicting no change"}}, "known_limit": "Against 12 measured cases on GaN and SiC, ten of this method's conduction edges were within about 0.8 eV, as often high as low. MgO's was about 3 eV too low, and that of an oxide of Al and Ti 1.5 eV too high. So a change in the barrier for electrons between insulators was no better than predicting none.", "caveats": ["By our own rule, a cell is partly crystallised if its cations' strongest Bragg peak is over half a perfect crystal's. Glassy ones have 0.15 to 0.4 of it, and some lie between.", "The hybrid's gaps of these glasses can miss those of real films by about 2 eV either way. Silica's is 9.9 eV against a measured 8.9 (Afanas'ev and Stesmans, 2000), and MgO's barriers on GaN are 2.3 eV for holes and 0.1 for electrons, against a measured 1.2 and 2.8 (Supardan and colleagues, 2019)."], "against_photoemission": "This very pair wasn't compared. In the check's SiO₂ on GaN, the barrier for holes is within 0.1 eV of the median of 2 series of measurements (whose values span 1.2 eV). In the check's Si₃N₄ on GaN, the barrier for holes is 0.53 eV above one group's measured value. Nitrogen moves the valence edge, and this design may miss by another amount.", "quench_ps": 13.8, "partly_crystallised": false, "strongest_bragg_peak_of_the_cations": 0.184, "barriers_ev": {"electrons": 2.995, "holes": -0.313}, "r2scan_gap_at_one_k_point_ev": 0.419, "largest_force_left_ev_angstrom": 0.099, "structure_from_learned_potential": {"lattice_angstrom": [[9.567, 5.524, 0.0], [-9.567, 5.524, 0.0], [0.0, 0.0, 47.418]], "sites_fractional": [["Ga", 0.0152, 0.5063, 0.5929], ["Ga", 0.1748, 0.8461, 0.5918], ["Ga", 0.9932, 0.9926, 0.5907], ["Ga", 0.1844, 0.3371, 0.5909], ["Ga", 0.3403, 0.6755, 0.5971], ["Ga", 0.3399, 0.177, 0.5917], ["Ga", 0.5236, 0.5264, 0.5912], ["Ga", 0.6695, 0.8246, 0.5917], ["Ga", 0.5052, 0.0095, 0.5919], ["Ga", 0.6752, 0.3414, 0.5883], ["Ga", 0.8511, 0.6648, 0.5891], ["Ga", 0.8388, 0.1681, 0.59], ["N", 0.1768, 0.6765, 0.5798], ["N", 0.3433, 0.0115, 0.5781], ["N", 0.1668, 0.1622, 0.5787], ["N", 0.3465, 0.5111, 0.58], ["N", 0.5057, 0.8401, 0.5808], ["N", 0.5051, 0.3463, 0.5783], ["N", 0.6875, 0.6726, 0.5746], ["N", 0.8301, 0.9988, 0.5775], ["N", 0.6719, 0.1694, 0.5783], ["N", 0.8483, 0.4981, 0.5768], ["N", 0.0091, 0.8385, 0.5764], ["N", 0.0125, 0.3366, 0.5785], ["Ga", 0.1683, 0.668, 0.538], ["Ga", 0.3342, 0.0011, 0.5368], ["Ga", 0.1663, 0.1654, 0.5369], ["Ga", 0.3355, 0.5025, 0.5376], ["Ga", 0.5002, 0.8336, 0.538], ["Ga", 0.4999, 0.3353, 0.5368], ["Ga", 0.6688, 0.6671, 0.5351], ["Ga", 0.8324, 0.9991, 0.5366], ["Ga", 0.6669, 0.166, 0.5365], ["Ga", 0.836, 0.5005, 0.5361], ["Ga", 0.0011, 0.834, 0.5361], ["Ga", 0.0018, 0.3346, 0.537], ["N", 0.0, 0.5, 0.5234], ["N", 0.1667, 0.8333, 0.5234], ["N", 0.0, 0.0, 0.5234], ["N", 0.1667, 0.3333, 0.5234], ["N", 0.3333, 0.6667, 0.5234], ["N", 0.3333, 0.1667, 0.5234], ["N", 0.5, 0.5, 0.5234], ["N", 0.6667, 0.8333, 0.5234], ["N", 0.5, 0.0, 0.5234], ["N", 0.6667, 0.3333, 0.5234], ["N", 0.8333, 0.6667, 0.5234], ["N", 0.8333, 0.1667, 0.5234], ["Ga", 0.0, 0.5, 0.4822], ["Ga", 0.1667, 0.8333, 0.4822], ["Ga", 0.0, 0.0, 0.4822], ["Ga", 0.1667, 0.3333, 0.4822], ["Ga", 0.3333, 0.6667, 0.4822], ["Ga", 0.3333, 0.1667, 0.4822], ["Ga", 0.5, 0.5, 0.4822], ["Ga", 0.6667, 0.8333, 0.4822], ["Ga", 0.5, 0.0, 0.4822], ["Ga", 0.6667, 0.3333, 0.4822], ["Ga", 0.8333, 0.6667, 0.4822], ["Ga", 0.8333, 0.1667, 0.4822], ["N", 0.1667, 0.6667, 0.4687], ["N", 0.3333, 1.0, 0.4687], ["N", 0.1667, 0.1667, 0.4687], ["N", 0.3333, 0.5, 0.4687], ["N", 0.5, 0.8333, 0.4687], ["N", 0.5, 0.3333, 0.4687], ["N", 0.6667, 0.6667, 0.4687], ["N", 0.8333, 1.0, 0.4687], ["N", 0.6667, 0.1667, 0.4687], ["N", 0.8333, 0.5, 0.4687], ["N", 0.0, 0.8333, 0.4687], ["N", 1.0, 0.3333, 0.4687], ["Ga", 0.1667, 0.6667, 0.4274], ["Ga", 0.3333, 1.0, 0.4274], ["Ga", 0.1667, 0.1667, 0.4274], ["Ga", 0.3333, 0.5, 0.4274], ["Ga", 0.5, 0.8333, 0.4274], ["Ga", 0.5, 0.3333, 0.4274], ["Ga", 0.6667, 0.6667, 0.4274], ["Ga", 0.8333, 1.0, 0.4274], ["Ga", 0.6667, 0.1667, 0.4274], ["Ga", 0.8333, 0.5, 0.4274], ["Ga", 0.0, 0.8333, 0.4274], ["Ga", 1.0, 0.3333, 0.4274], ["N", 0.0, 0.5, 0.4139], ["N", 0.1667, 0.8333, 0.4139], ["N", 0.0, 0.0, 0.4139], ["N", 0.1667, 0.3333, 0.4139], ["N", 0.3333, 0.6667, 0.4139], ["N", 0.3333, 0.1667, 0.4139], ["N", 0.5, 0.5, 0.4139], ["N", 0.6667, 0.8333, 0.4139], ["N", 0.5, 0.0, 0.4139], ["N", 0.6667, 0.3333, 0.4139], ["N", 0.8333, 0.6667, 0.4139], ["N", 0.8333, 0.1667, 0.4139], ["Ga", 0.0, 0.5, 0.3726], ["Ga", 0.1667, 0.8333, 0.3726], ["Ga", 0.0, 0.0, 0.3726], ["Ga", 0.1667, 0.3333, 0.3726], ["Ga", 0.3333, 0.6667, 0.3726], ["Ga", 0.3333, 0.1667, 0.3726], ["Ga", 0.5, 0.5, 0.3726], ["Ga", 0.6667, 0.8333, 0.3726], ["Ga", 0.5, 0.0, 0.3726], ["Ga", 0.6667, 0.3333, 0.3726], ["Ga", 0.8333, 0.6667, 0.3726], ["Ga", 0.8333, 0.1667, 0.3726], ["N", 0.1667, 0.6667, 0.3591], ["N", 0.3333, 1.0, 0.3591], ["N", 0.1667, 0.1667, 0.3591], ["N", 0.3333, 0.5, 0.3591], ["N", 0.5, 0.8333, 0.3591], ["N", 0.5, 0.3333, 0.3591], ["N", 0.6667, 0.6667, 0.3591], ["N", 0.8333, 1.0, 0.3591], ["N", 0.6667, 0.1667, 0.3591], ["N", 0.8333, 0.5, 0.3591], ["N", 0.0, 0.8333, 0.3591], ["N", 1.0, 0.3333, 0.3591], ["H", 0.3333, 1.0, 0.3376], ["H", 0.1667, 0.1667, 0.3376], ["H", 0.3333, 0.5, 0.3376], ["H", 0.5, 0.8333, 0.3376], ["H", 0.6667, 0.6667, 0.3376], ["H", 0.6667, 0.1667, 0.3376], ["H", 0.8333, 0.5, 0.3376], ["H", 0.0, 0.8333, 0.3376], ["H", 1.0, 0.3333, 0.3376], ["Ga", 0.0039, 0.5004, 0.9998], ["Ga", 0.1694, 0.8359, 0.0052], ["Ga", 0.9978, 0.9981, 0.0013], ["Ga", 0.1595, 0.3253, 1.0], ["Ga", 0.3343, 0.6657, 0.9993], ["Ga", 0.327, 0.1629, 0.9983], ["Ga", 0.4887, 0.4948, 0.0011], ["Ga", 0.6596, 0.8331, 0.0049], ["Ga", 0.4868, 0.9946, 0.9982], ["Ga", 0.6592, 0.3331, 0.0006], ["Ga", 0.8341, 0.6657, 0.0004], ["Ga", 0.8284, 0.1784, 0.9967], ["N", 0.1697, 0.6691, 0.0136], ["N", 0.33, 0.0044, 0.0149], ["N", 0.1647, 0.1633, 0.0147], ["N", 0.3245, 0.4956, 0.0137], ["N", 0.4968, 0.8362, 0.0149], ["N", 0.4928, 0.3314, 0.0134], ["N", 0.6621, 0.664, 0.012], ["N", 0.8287, 0.0042, 0.0112], ["N", 0.655, 0.1625, 0.0123], ["N", 0.8317, 0.4974, 0.0124], ["N", 0.9981, 0.8302, 0.015], ["N", 0.9975, 0.3315, 0.0139], ["Ga", 0.1673, 0.666, 0.0552], ["Ga", 0.3343, 0.0022, 0.0556], ["Ga", 0.1677, 0.167, 0.055], ["Ga", 0.3313, 0.499, 0.0548], ["Ga", 0.4985, 0.8342, 0.0556], ["Ga", 0.4985, 0.3321, 0.0548], ["Ga", 0.666, 0.6654, 0.0551], ["Ga", 0.834, 0.0027, 0.0545], ["Ga", 0.6652, 0.1654, 0.0539], ["Ga", 0.8335, 0.4991, 0.0545], ["Ga", 0.9997, 0.8333, 0.0559], ["Ga", 0.9999, 0.3325, 0.0546], ["N", 0.0, 0.5, 0.0683], ["N", 0.1667, 0.8333, 0.0683], ["N", 0.0, 0.0, 0.0683], ["N", 0.1667, 0.3333, 0.0683], ["N", 0.3333, 0.6667, 0.0683], ["N", 0.3333, 0.1667, 0.0683], ["N", 0.5, 0.5, 0.0683], ["N", 0.6667, 0.8333, 0.0683], ["N", 0.5, 0.0, 0.0683], ["N", 0.6667, 0.3333, 0.0683], ["N", 0.8333, 0.6667, 0.0683], ["N", 0.8333, 0.1667, 0.0683], ["Ga", 0.0, 0.5, 0.1095], ["Ga", 0.1667, 0.8333, 0.1095], ["Ga", 0.0, 0.0, 0.1095], ["Ga", 0.1667, 0.3333, 0.1095], ["Ga", 0.3333, 0.6667, 0.1095], ["Ga", 0.3333, 0.1667, 0.1095], ["Ga", 0.5, 0.5, 0.1095], ["Ga", 0.6667, 0.8333, 0.1095], ["Ga", 0.5, 0.0, 0.1095], ["Ga", 0.6667, 0.3333, 0.1095], ["Ga", 0.8333, 0.6667, 0.1095], ["Ga", 0.8333, 0.1667, 0.1095], ["N", 0.1667, 0.6667, 0.123], ["N", 0.3333, 1.0, 0.123], ["N", 0.1667, 0.1667, 0.123], ["N", 0.3333, 0.5, 0.123], ["N", 0.5, 0.8333, 0.123], ["N", 0.5, 0.3333, 0.123], ["N", 0.6667, 0.6667, 0.123], ["N", 0.8333, 1.0, 0.123], ["N", 0.6667, 0.1667, 0.123], ["N", 0.8333, 0.5, 0.123], ["N", 0.0, 0.8333, 0.123], ["N", 1.0, 0.3333, 0.123], ["Ga", 0.1667, 0.6667, 0.1643], ["Ga", 0.3333, 1.0, 0.1643], ["Ga", 0.1667, 0.1667, 0.1643], ["Ga", 0.3333, 0.5, 0.1643], ["Ga", 0.5, 0.8333, 0.1643], ["Ga", 0.5, 0.3333, 0.1643], ["Ga", 0.6667, 0.6667, 0.1643], ["Ga", 0.8333, 1.0, 0.1643], ["Ga", 0.6667, 0.1667, 0.1643], ["Ga", 0.8333, 0.5, 0.1643], ["Ga", 0.0, 0.8333, 0.1643], ["Ga", 1.0, 0.3333, 0.1643], ["N", 0.0, 0.5, 0.1778], ["N", 0.1667, 0.8333, 0.1778], ["N", 0.0, 0.0, 0.1778], ["N", 0.1667, 0.3333, 0.1778], ["N", 0.3333, 0.6667, 0.1778], ["N", 0.3333, 0.1667, 0.1778], ["N", 0.5, 0.5, 0.1778], ["N", 0.6667, 0.8333, 0.1778], ["N", 0.5, 0.0, 0.1778], ["N", 0.6667, 0.3333, 0.1778], ["N", 0.8333, 0.6667, 0.1778], ["N", 0.8333, 0.1667, 0.1778], ["Ga", 0.0, 0.5, 0.2191], ["Ga", 0.1667, 0.8333, 0.2191], ["Ga", 0.0, 0.0, 0.2191], ["Ga", 0.1667, 0.3333, 0.2191], ["Ga", 0.3333, 0.6667, 0.2191], ["Ga", 0.3333, 0.1667, 0.2191], ["Ga", 0.5, 0.5, 0.2191], ["Ga", 0.6667, 0.8333, 0.2191], ["Ga", 0.5, 0.0, 0.2191], ["Ga", 0.6667, 0.3333, 0.2191], ["Ga", 0.8333, 0.6667, 0.2191], ["Ga", 0.8333, 0.1667, 0.2191], ["N", 0.1667, 0.6667, 0.2326], ["N", 0.3333, 1.0, 0.2326], ["N", 0.1667, 0.1667, 0.2326], ["N", 0.3333, 0.5, 0.2326], ["N", 0.5, 0.8333, 0.2326], ["N", 0.5, 0.3333, 0.2326], ["N", 0.6667, 0.6667, 0.2326], ["N", 0.8333, 1.0, 0.2326], ["N", 0.6667, 0.1667, 0.2326], ["N", 0.8333, 0.5, 0.2326], ["N", 0.0, 0.8333, 0.2326], ["N", 1.0, 0.3333, 0.2326], ["H", 0.3333, 1.0, 0.2541], ["H", 0.1667, 0.1667, 0.2541], ["H", 0.3333, 0.5, 0.2541], ["H", 0.5, 0.8333, 0.2541], ["H", 0.6667, 0.6667, 0.2541], ["H", 0.6667, 0.1667, 0.2541], ["H", 0.8333, 0.5, 0.2541], ["H", 0.0, 0.8333, 0.2541], ["H", 1.0, 0.3333, 0.2541], ["Al", 0.4127, 0.0666, 0.9353], ["O", 0.5671, 0.2999, 0.6752], ["N", 0.4163, 0.4642, 0.8543], ["O", 0.4408, 0.4584, 0.9611], ["N", 0.3515, 0.6831, 0.6371], ["Si", 0.709, 0.2838, 0.9415], ["N", 0.3109, 0.3143, 0.6859], ["O", 0.0559, 0.3086, 0.7176], ["N", 0.3053, 0.008, 0.8981], ["N", 0.7915, 0.3343, 0.7184], ["Si", 0.7076, 0.1754, 0.7344], ["Al", 0.5497, 0.2681, 0.8285], ["Al", 0.272, 0.9825, 0.7667], ["O", 0.9055, 0.4348, 0.8692], ["O", 0.3085, 0.8386, 0.7154], ["N", 0.1677, 0.309, 0.6323], ["O", 0.8835, 0.0909, 0.6822], ["O", 0.8803, 0.6394, 0.8444], ["Si", 0.4531, 0.5938, 0.9423], ["N", 0.6932, 0.9237, 0.7816], ["Si", 0.2716, 0.1548, 0.893], ["N", 0.9037, 0.2414, 0.7977], ["O", 0.3299, 0.8788, 0.782], ["N", 0.5953, 0.1545, 0.922], ["O", 0.8738, 0.1953, 0.6293], ["N", 0.8706, 0.6624, 0.6287], ["O", 0.4403, 0.5386, 0.7882], ["Si", 0.0121, 0.2086, 0.902], ["O", 0.8966, 0.9261, 0.6265], ["O", 0.5242, 0.6059, 0.6848], ["Al", 0.3358, 0.8006, 0.8129], ["Si", 0.295, 0.2355, 0.7966], ["O", 0.9556, 0.8423, 0.8101], ["Si", 0.2006, 0.6002, 0.656], ["Si", 0.8022, 0.9476, 0.7551], ["N", 0.3209, 0.161, 0.9555], ["Si", 0.1445, 0.7355, 0.7074], ["N", 0.6787, 0.5527, 0.8935], ["O", 0.6112, 0.3839, 0.8576], ["Si", 0.799, 0.312, 0.79], ["N", 0.9609, 0.0553, 0.7788], ["Al", 0.6555, 0.0361, 0.9053], ["O", 0.7583, 0.9943, 0.8303], ["N", 0.8187, 0.8334, 0.7324], ["O", 0.1416, 0.2712, 0.9624], ["Si", 0.7907, 0.7505, 0.6387], ["Al", 0.8949, 0.9463, 0.8913], ["Si", 0.829, 0.067, 0.8004], ["Al", 0.8914, 0.4964, 0.7384], ["N", 0.3538, 0.1958, 0.6343], ["O", 0.8385, 0.4286, 0.9275], ["N", 0.1755, 0.8834, 0.6307], ["Si", 0.4075, 0.9911, 0.8665], ["O", 0.262, 0.2963, 0.7666], ["Al", 0.0845, 0.5718, 0.7815], ["O", 0.1474, 0.6562, 0.8146], ["O", 0.0656, 0.519, 0.9631], ["Si", 0.6397, 0.8402, 0.8154], ["N", 0.6804, 0.7135, 0.8247], ["O", 0.4796, 0.0671, 0.6347], ["Si", 0.048, 0.961, 0.7879], ["N", 0.0812, 0.6019, 0.7315], ["Al", 0.4621, 0.3316, 0.9419], ["N", 0.88, 0.8193, 0.9165], ["Si", 0.997, 0.8888, 0.7298], ["Si", 0.9584, 0.3979, 0.9424], ["N", 0.8322, 0.799, 0.6728], ["Si", 0.3263, 0.4723, 0.7645], ["Si", 0.1877, 0.828, 0.9077], ["O", 0.6165, 0.3413, 0.9603], ["O", 0.062, 0.065, 0.7177], ["O", 0.7085, 0.3021, 0.8167], ["N", 0.896, 0.4732, 0.7757], ["Al", 0.156, 0.4823, 0.7301], ["O", 0.6826, 0.1976, 0.7668], ["Si", 0.3095, 0.0144, 0.6471], ["Al", 0.2706, 0.1452, 0.7058], ["O", 0.4462, 0.1143, 0.8454], ["N", 0.4093, 0.689, 0.9632], ["N", 0.624, 0.7017, 0.6261], ["Si", 0.5289, 0.2388, 0.644], ["Si", 0.9659, 0.147, 0.7133], ["O", 0.6256, 0.6725, 0.9404], ["Al", 0.9338, 0.9842, 0.6623], ["N", 0.4221, 0.3059, 0.9037], ["N", 0.301, 0.766, 0.9155], ["Si", 0.516, 0.4334, 0.8779], ["N", 0.1832, 0.5745, 0.8707], ["Al", 0.6893, 0.0034, 0.6956], ["O", 0.8963, 0.8799, 0.8598], ["Al", 0.0309, 0.7398, 0.65], ["Si", 0.9732, 0.8353, 0.9458], ["Si", 0.24, 0.2384, 0.6539], ["O", 0.5354, 0.9755, 0.8771], ["N", 0.0596, 0.4882, 0.6331], ["N", 0.0322, 0.3642, 0.914], ["N", 0.164, 0.4629, 0.7708], ["Si", 0.0258, 0.325, 0.6342], ["O", 0.4534, 0.3102, 0.8058], ["Si", 0.3618, 0.4838, 0.6961], ["Al", 0.487, 0.5911, 0.8241], ["N", 0.3819, 0.5593, 0.9105], ["Al", 0.2351, 0.3212, 0.8512], ["O", 0.1153, 0.8326, 0.9371], ["N", 0.5774, 0.0614, 0.7124], ["O", 0.0718, 0.2938, 0.8689], ["O", 0.7492, 0.5553, 0.712], ["Al", 0.0773, 0.2794, 0.7856], ["N", 0.0262, 0.9877, 0.9629], ["O", 0.5825, 0.8924, 0.9286], ["N", 0.4672, 0.7547, 0.8216], ["N", 0.0725, 0.8828, 0.7591], ["N", 0.8276, 0.2583, 0.9614], ["N", 0.8065, 0.0768, 0.7316], ["O", 0.6605, 0.3423, 0.6261], ["Al", 0.7885, 0.5017, 0.8681], ["O", 0.6106, 0.8759, 0.672], ["N", 0.4036, 0.9409, 0.9621], ["N", 0.1198, 0.6769, 0.6734], ["Si", 0.43, 0.8271, 0.9429], ["N", 0.2187, 0.0643, 0.7957], ["O", 0.2434, 0.5222, 0.6816], ["N", 0.3421, 0.5147, 0.73], ["N", 0.3274, 0.0418, 0.6816], ["Al", 0.7241, 0.6984, 0.7026], ["Al", 0.1231, 0.6898, 0.8517], ["N", 0.3496, 0.0928, 0.7346], ["O", 0.0496, 0.8169, 0.7061], ["O", 0.0782, 0.7449, 0.8834], ["Al", 0.5171, 0.72, 0.6547], ["Si", 0.7302, 0.6736, 0.9175], ["O", 0.1899, 0.2835, 0.8149], ["Si", 0.8451, 0.7629, 0.8354], ["O", 0.2295, 0.1672, 0.8615], ["O", 0.8685, 0.6925, 0.9627], ["Si", 0.0379, 0.4254, 0.8799], ["Si", 0.2971, 0.6311, 0.8975], ["O", 0.1141, 0.084, 0.6629], ["N", 0.122, 0.1381, 0.912], ["Si", 0.402, 0.0105, 0.711], ["Al", 0.6926, 0.3899, 0.6989], ["O", 0.2938, 0.8512, 0.848], ["Si", 0.1511, 0.1414, 0.9488], ["N", 0.8465, 0.077, 0.8999]]}, "structure_after_r2scan": {"lattice_angstrom": [[9.567, 5.524, 0.0], [-9.567, 5.524, 0.0], [0.0, 0.0, 47.418]], "sites_fractional": [["Ga", 0.0112, 0.5012, 0.593], ["Ga", 0.1719, 0.8425, 0.5916], ["Ga", 0.987, 0.9866, 0.5913], ["Ga", 0.1807, 0.3336, 0.5911], ["Ga", 0.3356, 0.6708, 0.5971], ["Ga", 0.336, 0.1733, 0.5921], ["Ga", 0.5215, 0.5266, 0.5931], ["Ga", 0.6671, 0.8208, 0.5923], ["Ga", 0.5017, 0.0063, 0.5928], ["Ga", 0.6709, 0.3383, 0.5889], ["Ga", 0.848, 0.6614, 0.5896], ["Ga", 0.8355, 0.1652, 0.5897], ["N", 0.1728, 0.6721, 0.5796], ["N", 0.3408, 0.0089, 0.5781], ["N", 0.1626, 0.1579, 0.5789], ["N", 0.3433, 0.5077, 0.5799], ["N", 0.5033, 0.837, 0.5811], ["N", 0.5016, 0.3443, 0.5788], ["N", 0.6856, 0.6704, 0.5748], ["N", 0.827, 0.9962, 0.5774], ["N", 0.6685, 0.1668, 0.5784], ["N", 0.8442, 0.4943, 0.577], ["N", 0.0056, 0.835, 0.5764], ["N", 0.0094, 0.3332, 0.578], ["Ga", 0.1678, 0.6673, 0.5381], ["Ga", 0.3341, 0.001, 0.537], ["Ga", 0.1657, 0.1648, 0.5372], ["Ga", 0.3355, 0.5022, 0.538], ["Ga", 0.5001, 0.8336, 0.5384], ["Ga", 0.4994, 0.3358, 0.5374], ["Ga", 0.6686, 0.6668, 0.5355], ["Ga", 0.8321, 0.9987, 0.5367], ["Ga", 0.6663, 0.1657, 0.5368], ["Ga", 0.8355, 0.5, 0.5364], ["Ga", 0.0005, 0.8336, 0.5363], ["Ga", 0.0016, 0.3342, 0.537], ["N", 0.0, 0.5, 0.5234], ["N", 0.1667, 0.8333, 0.5234], ["N", 0.0, 0.0, 0.5234], ["N", 0.1667, 0.3333, 0.5234], ["N", 0.3333, 0.6667, 0.5234], ["N", 0.3333, 0.1667, 0.5234], ["N", 0.5, 0.5, 0.5234], ["N", 0.6667, 0.8333, 0.5234], ["N", 0.5, 0.0, 0.5234], ["N", 0.6667, 0.3333, 0.5234], ["N", 0.8333, 0.6667, 0.5234], ["N", 0.8333, 0.1667, 0.5234], ["Ga", 0.0, 0.5, 0.4822], ["Ga", 0.1667, 0.8333, 0.4822], ["Ga", 0.0, 0.0, 0.4822], ["Ga", 0.1667, 0.3333, 0.4822], ["Ga", 0.3333, 0.6667, 0.4822], ["Ga", 0.3333, 0.1667, 0.4822], ["Ga", 0.5, 0.5, 0.4822], ["Ga", 0.6667, 0.8333, 0.4822], ["Ga", 0.5, 0.0, 0.4822], ["Ga", 0.6667, 0.3333, 0.4822], ["Ga", 0.8333, 0.6667, 0.4822], ["Ga", 0.8333, 0.1667, 0.4822], ["N", 0.1667, 0.6667, 0.4687], ["N", 0.3333, 1.0, 0.4687], ["N", 0.1667, 0.1667, 0.4687], ["N", 0.3333, 0.5, 0.4687], ["N", 0.5, 0.8333, 0.4687], ["N", 0.5, 0.3333, 0.4687], ["N", 0.6667, 0.6667, 0.4687], ["N", 0.8333, 1.0, 0.4687], ["N", 0.6667, 0.1667, 0.4687], ["N", 0.8333, 0.5, 0.4687], ["N", 0.0, 0.8333, 0.4687], ["N", 1.0, 0.3333, 0.4687], ["Ga", 0.1667, 0.6667, 0.4274], ["Ga", 0.3333, 1.0, 0.4274], ["Ga", 0.1667, 0.1667, 0.4274], ["Ga", 0.3333, 0.5, 0.4274], ["Ga", 0.5, 0.8333, 0.4274], ["Ga", 0.5, 0.3333, 0.4274], ["Ga", 0.6667, 0.6667, 0.4274], ["Ga", 0.8333, 1.0, 0.4274], ["Ga", 0.6667, 0.1667, 0.4274], ["Ga", 0.8333, 0.5, 0.4274], ["Ga", 0.0, 0.8333, 0.4274], ["Ga", 1.0, 0.3333, 0.4274], ["N", 0.0, 0.5, 0.4139], ["N", 0.1667, 0.8333, 0.4139], ["N", 0.0, 0.0, 0.4139], ["N", 0.1667, 0.3333, 0.4139], ["N", 0.3333, 0.6667, 0.4139], ["N", 0.3333, 0.1667, 0.4139], ["N", 0.5, 0.5, 0.4139], ["N", 0.6667, 0.8333, 0.4139], ["N", 0.5, 0.0, 0.4139], ["N", 0.6667, 0.3333, 0.4139], ["N", 0.8333, 0.6667, 0.4139], ["N", 0.8333, 0.1667, 0.4139], ["Ga", 0.0, 0.5, 0.3726], ["Ga", 0.1667, 0.8333, 0.3726], ["Ga", 0.0, 0.0, 0.3726], ["Ga", 0.1667, 0.3333, 0.3726], ["Ga", 0.3333, 0.6667, 0.3726], ["Ga", 0.3333, 0.1667, 0.3726], ["Ga", 0.5, 0.5, 0.3726], ["Ga", 0.6667, 0.8333, 0.3726], ["Ga", 0.5, 0.0, 0.3726], ["Ga", 0.6667, 0.3333, 0.3726], ["Ga", 0.8333, 0.6667, 0.3726], ["Ga", 0.8333, 0.1667, 0.3726], ["N", 0.1667, 0.6667, 0.3591], ["N", 0.3333, 1.0, 0.3591], ["N", 0.1667, 0.1667, 0.3591], ["N", 0.3333, 0.5, 0.3591], ["N", 0.5, 0.8333, 0.3591], ["N", 0.5, 0.3333, 0.3591], ["N", 0.6667, 0.6667, 0.3591], ["N", 0.8333, 1.0, 0.3591], ["N", 0.6667, 0.1667, 0.3591], ["N", 0.8333, 0.5, 0.3591], ["N", 0.0, 0.8333, 0.3591], ["N", 1.0, 0.3333, 0.3591], ["H", 0.3333, 1.0, 0.3376], ["H", 0.1667, 0.1667, 0.3376], ["H", 0.3333, 0.5, 0.3376], ["H", 0.5, 0.8333, 0.3376], ["H", 0.6667, 0.6667, 0.3376], ["H", 0.6667, 0.1667, 0.3376], ["H", 0.8333, 0.5, 0.3376], ["H", 0.0, 0.8333, 0.3376], ["H", 1.0, 0.3333, 0.3376], ["Ga", 0.0022, 0.499, 0.9996], ["Ga", 0.1713, 0.8363, 0.0027], ["Ga", 0.9961, 0.9965, 0.0012], ["Ga", 0.1576, 0.324, 0.0001], ["Ga", 0.3325, 0.6634, 0.9994], ["Ga", 0.3252, 0.1623, 0.9982], ["Ga", 0.4877, 0.4938, 0.0006], ["Ga", 0.656, 0.8308, 0.0035], ["Ga", 0.4849, 0.993, 0.9982], ["Ga", 0.658, 0.3319, 0.0001], ["Ga", 0.8328, 0.6653, 0.0003], ["Ga", 0.8263, 0.1763, 0.9968], ["N", 0.1683, 0.6686, 0.0133], ["N", 0.3287, 0.0042, 0.0149], ["N", 0.1632, 0.1622, 0.0148], ["N", 0.3238, 0.4939, 0.0138], ["N", 0.4949, 0.8349, 0.015], ["N", 0.4919, 0.3309, 0.0134], ["N", 0.6604, 0.6632, 0.0122], ["N", 0.8261, 0.0019, 0.0114], ["N", 0.6536, 0.1618, 0.0124], ["N", 0.8304, 0.4965, 0.0124], ["N", 0.9991, 0.8292, 0.0146], ["N", 0.996, 0.3307, 0.014], ["Ga", 0.1671, 0.6667, 0.0547], ["Ga", 0.3335, 0.0017, 0.0553], ["Ga", 0.1676, 0.1668, 0.0549], ["Ga", 0.3312, 0.4988, 0.0547], ["Ga", 0.4987, 0.8344, 0.0554], ["Ga", 0.4982, 0.3321, 0.0545], ["Ga", 0.6658, 0.6656, 0.0547], ["Ga", 0.833, 0.0021, 0.0541], ["Ga", 0.6647, 0.1653, 0.0537], ["Ga", 0.8333, 0.499, 0.0542], ["Ga", 0.0005, 0.8332, 0.0553], ["Ga", 0.9997, 0.3325, 0.0545], ["N", 0.0, 0.5, 0.0683], ["N", 0.1667, 0.8333, 0.0683], ["N", 0.0, 0.0, 0.0683], ["N", 0.1667, 0.3333, 0.0683], ["N", 0.3333, 0.6667, 0.0683], ["N", 0.3333, 0.1667, 0.0683], ["N", 0.5, 0.5, 0.0683], ["N", 0.6667, 0.8333, 0.0683], ["N", 0.5, 0.0, 0.0683], ["N", 0.6667, 0.3333, 0.0683], ["N", 0.8333, 0.6667, 0.0683], ["N", 0.8333, 0.1667, 0.0683], ["Ga", 0.0, 0.5, 0.1095], ["Ga", 0.1667, 0.8333, 0.1095], ["Ga", 0.0, 0.0, 0.1095], ["Ga", 0.1667, 0.3333, 0.1095], ["Ga", 0.3333, 0.6667, 0.1095], ["Ga", 0.3333, 0.1667, 0.1095], ["Ga", 0.5, 0.5, 0.1095], ["Ga", 0.6667, 0.8333, 0.1095], ["Ga", 0.5, 0.0, 0.1095], ["Ga", 0.6667, 0.3333, 0.1095], ["Ga", 0.8333, 0.6667, 0.1095], ["Ga", 0.8333, 0.1667, 0.1095], ["N", 0.1667, 0.6667, 0.123], ["N", 0.3333, 1.0, 0.123], ["N", 0.1667, 0.1667, 0.123], ["N", 0.3333, 0.5, 0.123], ["N", 0.5, 0.8333, 0.123], ["N", 0.5, 0.3333, 0.123], ["N", 0.6667, 0.6667, 0.123], ["N", 0.8333, 1.0, 0.123], ["N", 0.6667, 0.1667, 0.123], ["N", 0.8333, 0.5, 0.123], ["N", 0.0, 0.8333, 0.123], ["N", 1.0, 0.3333, 0.123], ["Ga", 0.1667, 0.6667, 0.1643], ["Ga", 0.3333, 1.0, 0.1643], ["Ga", 0.1667, 0.1667, 0.1643], ["Ga", 0.3333, 0.5, 0.1643], ["Ga", 0.5, 0.8333, 0.1643], ["Ga", 0.5, 0.3333, 0.1643], ["Ga", 0.6667, 0.6667, 0.1643], ["Ga", 0.8333, 1.0, 0.1643], ["Ga", 0.6667, 0.1667, 0.1643], ["Ga", 0.8333, 0.5, 0.1643], ["Ga", 0.0, 0.8333, 0.1643], ["Ga", 1.0, 0.3333, 0.1643], ["N", 0.0, 0.5, 0.1778], ["N", 0.1667, 0.8333, 0.1778], ["N", 0.0, 0.0, 0.1778], ["N", 0.1667, 0.3333, 0.1778], ["N", 0.3333, 0.6667, 0.1778], ["N", 0.3333, 0.1667, 0.1778], ["N", 0.5, 0.5, 0.1778], ["N", 0.6667, 0.8333, 0.1778], ["N", 0.5, 0.0, 0.1778], ["N", 0.6667, 0.3333, 0.1778], ["N", 0.8333, 0.6667, 0.1778], ["N", 0.8333, 0.1667, 0.1778], ["Ga", 0.0, 0.5, 0.2191], ["Ga", 0.1667, 0.8333, 0.2191], ["Ga", 0.0, 0.0, 0.2191], ["Ga", 0.1667, 0.3333, 0.2191], ["Ga", 0.3333, 0.6667, 0.2191], ["Ga", 0.3333, 0.1667, 0.2191], ["Ga", 0.5, 0.5, 0.2191], ["Ga", 0.6667, 0.8333, 0.2191], ["Ga", 0.5, 0.0, 0.2191], ["Ga", 0.6667, 0.3333, 0.2191], ["Ga", 0.8333, 0.6667, 0.2191], ["Ga", 0.8333, 0.1667, 0.2191], ["N", 0.1667, 0.6667, 0.2326], ["N", 0.3333, 1.0, 0.2326], ["N", 0.1667, 0.1667, 0.2326], ["N", 0.3333, 0.5, 0.2326], ["N", 0.5, 0.8333, 0.2326], ["N", 0.5, 0.3333, 0.2326], ["N", 0.6667, 0.6667, 0.2326], ["N", 0.8333, 1.0, 0.2326], ["N", 0.6667, 0.1667, 0.2326], ["N", 0.8333, 0.5, 0.2326], ["N", 0.0, 0.8333, 0.2326], ["N", 1.0, 0.3333, 0.2326], ["H", 0.3333, 1.0, 0.2541], ["H", 0.1667, 0.1667, 0.2541], ["H", 0.3333, 0.5, 0.2541], ["H", 0.5, 0.8333, 0.2541], ["H", 0.6667, 0.6667, 0.2541], ["H", 0.6667, 0.1667, 0.2541], ["H", 0.8333, 0.5, 0.2541], ["H", 0.0, 0.8333, 0.2541], ["H", 1.0, 0.3333, 0.2541], ["Al", 0.4076, 0.0629, 0.9352], ["O", 0.5545, 0.2817, 0.6756], ["N", 0.402, 0.4489, 0.8545], ["O", 0.4401, 0.4569, 0.9611], ["N", 0.3413, 0.672, 0.6367], ["Si", 0.7044, 0.2798, 0.9414], ["N", 0.294, 0.2977, 0.6863], ["O", 0.0391, 0.2906, 0.7185], ["N", 0.296, 0.0005, 0.8994], ["N", 0.7713, 0.3159, 0.7197], ["Si", 0.6879, 0.155, 0.7348], ["Al", 0.537, 0.2551, 0.8285], ["Al", 0.2567, 0.964, 0.7669], ["O", 0.8898, 0.4172, 0.8698], ["O", 0.2882, 0.8217, 0.7159], ["N", 0.1631, 0.3032, 0.6321], ["O", 0.8688, 0.0803, 0.6819], ["O", 0.882, 0.6319, 0.845], ["Si", 0.4483, 0.5907, 0.942], ["N", 0.679, 0.9035, 0.782], ["Si", 0.2632, 0.1472, 0.8935], ["N", 0.89, 0.2213, 0.798], ["O", 0.317, 0.8641, 0.7832], ["N", 0.5904, 0.1498, 0.9221], ["O", 0.8691, 0.1863, 0.6288], ["N", 0.8627, 0.6547, 0.6292], ["O", 0.4247, 0.5207, 0.7886], ["Si", 0.0038, 0.1996, 0.902], ["O", 0.8753, 0.9108, 0.6258], ["O", 0.5064, 0.5935, 0.6852], ["Al", 0.3222, 0.7849, 0.814], ["Si", 0.2795, 0.2158, 0.7965], ["O", 0.9366, 0.8212, 0.8083], ["Si", 0.1913, 0.5892, 0.6558], ["Si", 0.7868, 0.9296, 0.755], ["N", 0.3158, 0.1583, 0.9559], ["Si", 0.1254, 0.7155, 0.7072], ["N", 0.6712, 0.5437, 0.8931], ["O", 0.6036, 0.3789, 0.8564], ["Si", 0.783, 0.2887, 0.7907], ["N", 0.9465, 0.0382, 0.778], ["Al", 0.6477, 0.0303, 0.9048], ["O", 0.7446, 0.9759, 0.8306], ["N", 0.8024, 0.8152, 0.7325], ["O", 0.1377, 0.2698, 0.963], ["Si", 0.7758, 0.7355, 0.6393], ["Al", 0.8791, 0.934, 0.8895], ["Si", 0.8146, 0.0472, 0.8005], ["Al", 0.8786, 0.4745, 0.74], ["N", 0.3442, 0.1849, 0.6345], ["O", 0.8341, 0.4257, 0.9279], ["N", 0.1682, 0.8734, 0.6303], ["Si", 0.3946, 0.9807, 0.8671], ["O", 0.2445, 0.2778, 0.7668], ["Al", 0.0654, 0.5439, 0.7853], ["O", 0.1332, 0.6412, 0.8165], ["O", 0.0616, 0.5156, 0.9629], ["Si", 0.6251, 0.8216, 0.8158], ["N", 0.6667, 0.6949, 0.8256], ["O", 0.4703, 0.057, 0.6346], ["Si", 0.0325, 0.9422, 0.7867], ["N", 0.0617, 0.5797, 0.7302], ["Al", 0.4572, 0.3284, 0.9415], ["N", 0.8734, 0.8143, 0.9159], ["Si", 0.9792, 0.8683, 0.729], ["Si", 0.9534, 0.3934, 0.9424], ["N", 0.8081, 0.7879, 0.6729], ["Si", 0.31, 0.4546, 0.765], ["Si", 0.1788, 0.8216, 0.9092], ["O", 0.6114, 0.3362, 0.9604], ["O", 0.0445, 0.0462, 0.7165], ["O", 0.6922, 0.2765, 0.8175], ["N", 0.8807, 0.452, 0.7772], ["Al", 0.1382, 0.4641, 0.7312], ["O", 0.6668, 0.1746, 0.7676], ["Si", 0.2991, 0.0036, 0.6474], ["Al", 0.2561, 0.1308, 0.7068], ["O", 0.4332, 0.1086, 0.8475], ["N", 0.4117, 0.6887, 0.9639], ["N", 0.6077, 0.6804, 0.6257], ["Si", 0.5193, 0.2278, 0.6442], ["Si", 0.9485, 0.1296, 0.7134], ["O", 0.6199, 0.6698, 0.939], ["Al", 0.9153, 0.9718, 0.6619], ["N", 0.416, 0.2978, 0.9036], ["N", 0.2912, 0.7584, 0.9167], ["Si", 0.5069, 0.4233, 0.8773], ["N", 0.1684, 0.5676, 0.8719], ["Al", 0.673, 0.9885, 0.695], ["O", 0.8883, 0.8681, 0.8587], ["Al", 0.0247, 0.7303, 0.6499], ["Si", 0.9646, 0.8334, 0.9456], ["Si", 0.2267, 0.2246, 0.654], ["O", 0.5226, 0.9644, 0.8775], ["N", 0.0513, 0.4782, 0.6326], ["N", 0.0224, 0.3543, 0.9143], ["N", 0.1479, 0.4441, 0.7718], ["Si", 0.0194, 0.3162, 0.6348], ["O", 0.4392, 0.2903, 0.8049], ["Si", 0.3443, 0.4681, 0.6964], ["Al", 0.4722, 0.5752, 0.8245], ["N", 0.3703, 0.5525, 0.9111], ["Al", 0.2224, 0.3054, 0.8509], ["O", 0.1074, 0.8281, 0.9388], ["N", 0.5588, 0.0407, 0.7126], ["O", 0.0632, 0.2858, 0.8691], ["O", 0.7241, 0.5377, 0.7113], ["Al", 0.0619, 0.256, 0.7852], ["N", 0.0187, 0.9862, 0.9628], ["O", 0.5756, 0.8907, 0.929], ["N", 0.4535, 0.7381, 0.8225], ["N", 0.0586, 0.8661, 0.758], ["N", 0.8228, 0.2556, 0.9618], ["N", 0.7878, 0.0566, 0.7312], ["O", 0.6514, 0.3326, 0.6265], ["Al", 0.7795, 0.4907, 0.8677], ["O", 0.5971, 0.8685, 0.6697], ["N", 0.3945, 0.9358, 0.9628], ["N", 0.1113, 0.6656, 0.6727], ["Si", 0.4234, 0.8225, 0.9432], ["N", 0.2013, 0.0449, 0.7957], ["O", 0.2291, 0.5062, 0.6809], ["N", 0.324, 0.4968, 0.7304], ["N", 0.3116, 0.0273, 0.6819], ["Al", 0.7055, 0.6822, 0.7029], ["Al", 0.1032, 0.6823, 0.8528], ["N", 0.3354, 0.0778, 0.735], ["O", 0.0279, 0.7947, 0.7048], ["O", 0.0675, 0.7383, 0.8854], ["Al", 0.5041, 0.7061, 0.6549], ["Si", 0.7249, 0.6657, 0.9169], ["O", 0.175, 0.2639, 0.815], ["Si", 0.8341, 0.748, 0.8347], ["O", 0.2145, 0.1521, 0.8623], ["O", 0.8591, 0.6908, 0.9626], ["Si", 0.0265, 0.4151, 0.8801], ["Si", 0.284, 0.6227, 0.8983], ["O", 0.096, 0.0699, 0.6605], ["N", 0.118, 0.1367, 0.9128], ["Si", 0.3841, 0.9928, 0.7114], ["Al", 0.6739, 0.3729, 0.7002], ["O", 0.2798, 0.8418, 0.8488], ["Si", 0.1461, 0.1398, 0.949], ["N", 0.8378, 0.068, 0.8993]]}, "definitions": "The barrier for holes is the channel's valence edge less the insulator's, and that for electrons is the insulator's conduction edge less the channel's. By our own rule, the glass's valence edge passes over one filled level for every 20 anions, which in oxides usually puts it 0.2 to 0.7 eV under the highest, and with nitrogen can put it further. Its conduction edge passes over up to as many empty levels that are spread over fewer than ten atoms.", "run_times": ["r²SCAN and HSE06 on the channel's crystal (4 atoms): 11 s on 16 vCPUs (Intel Xeon).", "melt, quench and vibrations of the glass with PET-MAD, 6 runs (122 atoms): 2,355 to 3,455 s each on 4 vCPUs (AMD EPYC).", "r²SCAN relaxation of the glass in the DFT code, 6 runs (122 atoms): 114 to 512 s each on 16 vCPUs (AMD EPYC, Intel Xeon).", "levels of the glass in the DFT code, once with HSE06 and twice with dielectric-dependent PBE0, 6 runs (122 atoms): 150 to 488 s each on 16 vCPUs (AMD EPYC, Intel Xeon).", "melt and quench of the insulator on the channel with PET-MAD, 10 runs (312 atoms): 882 to 1,394 s each on 16 vCPUs (AMD EPYC, Intel Xeon).", "r²SCAN relaxation of the stack in the DFT code, 10 runs (402 atoms): 335 to 996 s each on 16 vCPUs (AMD EPYC, Intel Xeon)."]}